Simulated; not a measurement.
{"formula": "ScFeGeH", "space_group": "P4/nmm", "property": "band gap", "method": {"name": "HSE06, without phonons or spin–orbit coupling", "program": "dft", "known_error": "In our tests HSE06 closed several narrow gaps, of up to 0.3 eV, and an optical one of 0.75 eV. A zero can also be false where the real crystal has a lower symmetry."}, "notes": ["The run keeps the crystal's symmetry, so it could miss a gap that needs orbitals or charges to order.", "The remaining notes are on the crystal's structure and ground state.", "r²SCAN can give a metal moments that are too large, or that the real one lacks, and can choose the wrong order."], "values": {"band_gap_eV": 0.0}, "structure": {"origin_choice": 2, "cell": {"a": 3.71, "c": 7.333}, "sites": [["Sc", "2c", 0.25, 0.25, 0.3601], ["Fe", "2a", 0.75, 0.25, 0], ["Ge", "2c", 0.25, 0.25, 0.7806], ["H", "2b", 0.75, 0.25, 0.5]], "relaxed_in": "r²SCAN", "starting_structure": "a calculated one from the Alexandria database"}, "ground_state": {"method": "r²SCAN", "program": "dft", "energy_above_hull_meV_per_atom": 0, "band_gap_eV": 0.0, "magnetic_order": "ferromagnetic"}, "notes_on_the_results": {"notes": ["Neither spin has a gap at the Fermi level in HSE06."]}, "run_times": {"this_property": ["HSE06 single point with band energies, 2 runs (8 atoms, 144 k-points, bands at 4 k-points, spin-polarised): 29 to 51 s each on 16 vCPUs (Intel Xeon).", "PBEsol+U single point, 2 runs (8 atoms, 32 k-points, spin-polarised): 6 to 9 s each on 4 vCPUs (Intel Xeon).", "PBEsol+U search for the lowest filling of the orbitals (8 atoms, 32 k-points, spin-polarised, light settings): 60 s on 4 vCPUs (Intel Xeon).", "Together these used 26 vCPU-minutes."]}}